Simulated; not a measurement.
{"formula": "La2B8O15", "space_group": "P2/c", "property": "relaxed structure and formation energy", "method": {"name": "r²SCAN", "program": "dft", "known_error": "On oxides and halides in our tests, it missed measured formation enthalpies by 0.07 eV per atom and volumes by 1% on average. Its competing phases and elements may have used any of our builds. Put on one zero, their energies agreed within 0.13 meV per atom in nine of ten, but about one magnetic run in fifty ended in another state."}, "notes": ["A learned potential took the relaxation's first steps, and DFT finished it. No distortion of lower symmetry was looked for, except any that an order of spins or orbitals brings, so the crystal may be unstable against one.", "The hull is built from a list of measured and predicted phases of these elements, in the same method. Most of those were relaxed by a learned potential and then loosely by DFT, which in a few left the potential's cell as it was.", "A label such as B1 counts that element's sites, in the structure's order.", "The formation energy is relative to double hcp La, α-rhombohedral B and O₂ molecules.", "Our list of phases has no other structure of this formula, so none was compared.", "The gap in r²SCAN is typically 20 to 30% too narrow, by our tests."], "structure": {"cell": {"a": 9.203, "b": 4.221, "c": 12.517, "beta": 116.62}, "sites": [["La", "4g", 0.1444, 0.2339, 0.4475], ["B", "4g", 0.1072, 0.2862, 0.7043], ["B", "4g", 0.2838, 0.2305, 0.2345], ["B", "4g", 0.4048, 0.2823, 0.8733], ["B", "4g", 0.4157, 0.2081, 0.087], ["O", "2e", 0, 0.8467, 0.25], ["O", "4g", 0.0295, 0.2412, 0.5792], ["O", "4g", 0.1418, 0.3788, 0.2355], ["O", "4g", 0.2755, 0.1185, 0.7644], ["O", "4g", 0.2889, 0.2734, 0.123], ["O", "4g", 0.3407, 0.3085, 0.9607], ["O", "4g", 0.4266, 0.3777, 0.3388], ["O", "4g", 0.4454, 0.1277, 0.5916]], "relaxed_in": "r²SCAN", "before_relaxation": {"source": "a calculated one from the Materials Project", "space_group": "P2/c", "cell": {"a": 9.266, "b": 4.256, "c": 12.616, "beta": 116.65}, "sites": [["La", "4g", 0.1437, 0.2352, 0.4481], ["B", "4g", 0.1072, 0.2857, 0.7044], ["B", "4g", 0.284, 0.2309, 0.2345], ["B", "4g", 0.4048, 0.2822, 0.8733], ["B", "4g", 0.4154, 0.2078, 0.0867], ["O", "2e", 0, 0.8473, 0.25], ["O", "4g", 0.029, 0.2409, 0.5789], ["O", "4g", 0.1416, 0.379, 0.2352], ["O", "4g", 0.2755, 0.1184, 0.7642], ["O", "4g", 0.2888, 0.2729, 0.1229], ["O", "4g", 0.3401, 0.3083, 0.9605], ["O", "4g", 0.4266, 0.3779, 0.339], ["O", "4g", 0.445, 0.1279, 0.5915]]}}, "values": {"formation_energy_eV_per_atom": -2.901, "energy_above_hull_meV_per_atom": 10, "cohesive_energy_eV_per_atom": 6.9, "band_gap_eV": 5.19, "gap_is_direct": true, "least_direct_gap_eV": 5.19, "density_g_per_cm3": 4.62, "volume_Å3_per_atom": 8.69, "magnetic_order": "none", "dimensions_of_bonding": 3, "is_polar": false, "nearest_neighbours_Å": {"B–O": 1.41, "La–O": 2.32}, "neighbours": {"La": "11 O at 2.32 to 2.93 Å [2 more O at 3.38 to 3.41 Å]", "B1, B2, B3 and B4": "4 O at 1.41 to 1.56 Å", "O1, O3, O5 and O6": "2 B at 1.43 to 1.48 Å (120 to 135° apart) and 2 La at 2.60 to 2.93 Å", "O2": "1 B at 1.41 Å and 3 La (1 at 2.32, 1 at 2.49 and 1 at 2.66 Å)", "O4 and O7": "3 B at 1.51 to 1.56 Å", "O8": "2 B at 1.41 and 1.44 Å (128° apart) and 1 La at 2.58 Å"}, "shortest_distances_of_other_pairs_Å": {"La–B": 2.98, "La–La": 3.98}, "lowest_mixture_of_other_formulas": [{"formula": "La4B14O27", "space_group": "C2/c", "share_of_atoms": 0.6, "formation_energy_eV_per_atom": -2.945, "structure_is_from": "the Materials Project"}, {"formula": "LaB5O9", "space_group": "P2_1/c", "share_of_atoms": 0.4, "formation_energy_eV_per_atom": -2.86, "structure_is_from": "the Materials Project"}], "energy_above_that_mixture_meV_per_atom": 10}, "notes_on_the_results": {"notes": ["Through its 11 O, La shares faces with 3 La and 1 B, edges with 2 La and 3 B, and corners with 10 B. Through its 4 O, each B shares a face with 0 to 1 La, edges with 0 to 2 La, and corners with 0 to 4 La and 4 to 6 B (B–O–B 116 to 135°).", "The relaxed crystal is itself among the listed phases, one from the Materials Project, and the Materials Project or the COD lists a sample in its space group.", "No moments survive from a start with parallel spins.", "The band gap is direct, at Γ."]}, "run_times": {"relaxation_and_ground_state": ["The learned potential PET-MAD, first guess at the structure, which DFT may not use (50 atoms): 22 s on 4 vCPUs (AMD EPYC).", "r²SCAN single point, 2 runs (50 atoms): 12 s (24 k-points, spin-polarised) and 16 s (96 k-points) on 16 vCPUs (AMD EPYC).", "r²SCAN relaxation (50 atoms, 24 k-points, 5 steps): 13 s on 16 vCPUs (AMD EPYC).", "r²SCAN single point with band energies, 2 runs (50 atoms, 24 k-points): 11 s (bands at 10 k-points) and 18 s (bands at 72 k-points) on 16 vCPUs (AMD EPYC).", "Together these used 20 vCPU-minutes."]}}